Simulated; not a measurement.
{"formula": "FeC6H2O4N2·2H2O", "space_group": "P-1", "property": "magnetic ground state among collinear orders", "method": {"name": "r²SCAN+rVV10", "program": "dft", "known_error": "On insulators without a U in our tests, it told rightly whether a magnet has a net moment or is an antiferromagnet in 124 of 135, missed measured ordered moments by 0.4 μB on average, and gave an order to 9 of 22 that really have none. Its competing phases and elements may have used one too. Put on one zero, their energies agreed within 0.13 meV per atom in nine of ten, but about one magnetic run in fifty ended in another state."}, "notes": ["The moments are spins alone, and a site's is that within a sphere whose radius is about 0.4 of its atom's shortest bond.", "A label such as O1 counts that element's sites, in the structure's order.", "Without a U, the gap in r²SCAN+rVV10 of a compound with moments on an open d shell can be several times too narrow."], "caution": "Some of these results are doubtful; see the notes after them.", "structure": {"cell": {"a": 4.98, "b": 6.353, "c": 6.96, "alpha": 99.25, "beta": 103.41, "gamma": 111.9}, "sites": [["Fe", "1a", 0, 0, 0], ["C", "2i", 0.0964, 0.875, 0.3841], ["C", "2i", 0.1072, 0.8574, 0.5809], ["C", "2i", 0.2172, 0.7448, 0.2549], ["O", "2i", 0.1936, 0.7762, 0.0751], ["O", "2i", 0.3356, 0.6231, 0.328], ["O", "2i", 0.4326, 0.2899, 0.125], ["N", "2i", 0.0126, 0.9833, 0.6994], ["H", "2i", 0.2004, 0.7451, 0.6443], ["H", "2i", 0.4207, 0.6856, 0.9508], ["H", "2i", 0.4298, 0.4375, 0.1955]], "relaxed_in": "r²SCAN+rVV10", "starting_structure": "a measured one from the Crystallography Open Database"}, "values": {"magnetic_order": "antiferromagnetic", "kind_of_order_is_decided_in_this_method": true, "net_moment_μB_per_formula_unit": 0.0, "site_moments_μB": {"Fe": [3.64, -3.64], "O1": [0.04, -0.04], "N": [0.05, -0.05]}, "list_of_orders": [{"order": "the ground state's order (spins opposed in all of the Fe–Fe pairs at 4.98 Å, all at 6.35 Å and all at 6.96 Å)", "energy_meV_per_magnetic_atom": -11.4}, {"order": "spins opposed in all of the Fe–Fe pairs at 4.98 Å, none at 6.35 Å and all at 6.96 Å", "energy_meV_per_magnetic_atom": -10.8}, {"order": "spins opposed in none of the Fe–Fe pairs at 4.98 Å, none at 6.35 Å and all at 6.96 Å", "energy_meV_per_magnetic_atom": -9.6}, {"order": "spins opposed in none of the Fe–Fe pairs at 4.98 Å, all at 6.35 Å and all at 6.96 Å", "energy_meV_per_magnetic_atom": -9.6}, {"order": "parallel spins", "energy_meV_per_magnetic_atom": 0}]}, "ground_state": {"method": "r²SCAN+rVV10", "program": "dft", "energy_above_hull_meV_per_atom": 147}, "notes_on_the_results": {"notes": ["By their coarse meshes of k-points, the list's energies can be several meV off.", "Its volume ends 8% smaller than in the measured structure from which it began. The calculation leaves out thermal and zero-point expansion.", "Spins are opposed in all of the Fe–Fe pairs at 4.98 Å and in all at 6.35 Å. The spins form alternating (−1 1 1) layers, 3.9 Å apart.", "This is the lowest state found from nine collinear starts. The list's distances and energies, per Fe, are from rougher runs with fewer k-points, on the structure relaxed from parallel spins. With the two compared states relaxed and with the full k-points, this state lies 12.1 meV per Fe below parallel spins. The list leaves out further states, from −0.4 up. In the list, the state at 0 is a metal."]}}